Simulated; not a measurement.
{"material": "amorphous Hf₀.₉Si₀.₁O₂ on monolayer WSe₂", "family": "amorphous insulators on monolayer channels", "design": {"channel": "WSe2", "host": "Hf", "guest": "Si", "share": 0.1, "nitrogen": 0}, "what": "one cell of amorphous Hf₀.₉Si₀.₁O₂", "formula": "Hf30O66Si3", "method": "Quenched from the melt with the learned potential PET-MAD, which also gave the vibrations, and relaxed with its cell in r²SCAN (our DFT code). The gap with vibrations is from one snapshot, so its difference from the gap at rest is noisy. A gap is at Γ. It passes over one filled level for every 20 anions, and up to as many empty ones that are spread over fewer than ten atoms. The optical permittivity is from r²SCAN in VASP.", "check_against_measurements": {"summary": "This method failed its check, against 20 barriers for holes by photoemission on MoS₂ and WS₂ of one or more layers. A change of insulator was 1.31 eV off (root mean square), where 0.5 was allowed and predicting no change gives 1.28. The values were 1.0 eV off, and the worst, one each of TiO₂ and ZnO, 2.5 eV. Three changes of channel on silica were 0.95 eV off, against 0.57. Six conduction edges by internal photoemission were from 0.4 eV too low to 1.4 eV too high. These figures are from before hydrogen was tethered to the anions in the melt. The channel's gap, which the barrier for electrons subtracts, is unchecked, as are the density, the permittivity and the bonds.", "properties": {}}, "caveats": ["By our own rule, a cell is partly crystallised if its cations' strongest Bragg peak is over half a perfect crystal's. Glassy ones have 0.15 to 0.4 of it, and some lie between.", "The hybrid's gaps of these glasses can miss those of real films by about 2 eV either way. Silica's is 9.9 eV against a measured 8.9 (Afanas'ev and Stesmans, 2000)."], "quench_ps": 13.8, "partly_crystallised": false, "density_g_cm3": 8.348, "optical_permittivity_zz": 3.948, "gap_ev": {"r2scan": 4.609, "hse06": 5.704, "dielectric_dependent_pbe0": 6.496, "dielectric_dependent_pbe0_with_vibrations": 6.187}, "cations": {"Hf": {"anions_around": 6.267, "median_bond_angstrom": 2.102}, "Si": {"anions_around": 4.0, "median_bond_angstrom": 1.627}}, "largest_force_left_ev_angstrom": 0.03, "structure_from_learned_potential": {"lattice_angstrom": [[10.911, 0.0, 0.0], [0.0, 10.911, 0.0], [0.0, 0.0, 10.911]], "sites_fractional": [["O", 0.0044, 0.3709, 0.5989], ["Hf", 0.0369, 0.9282, 0.9665], ["O", 0.7978, 0.6134, 0.0636], ["O", 0.0497, 0.4332, 0.3706], ["Hf", 0.7557, 0.6799, 0.531], ["Si", 0.9271, 0.6488, 0.1295], ["O", 0.0655, 0.0856, 0.8486], ["Hf", 0.2224, 0.6878, 0.8307], ["O", 0.892, 0.8128, 0.4932], ["O", 0.9061, 0.7052, 0.2634], ["Hf", 0.0664, 0.2602, 0.4651], ["O", 0.1131, 0.7185, 0.5116], ["O", 0.2091, 0.548, 0.9572], ["O", 0.1362, 0.0395, 0.0817], ["O", 0.9831, 0.3692, 0.8333], ["Hf", 0.757, 0.1716, 0.5655], ["Hf", 0.1961, 0.0759, 0.7157], ["Hf", 0.0172, 0.8154, 0.3561], ["O", 0.8404, 0.2047, 0.7296], ["Hf", 0.2882, 0.1614, 0.0134], ["O", 0.1174, 0.2795, 0.0214], ["O", 0.3335, 0.067, 0.8636], ["O", 0.3353, 0.3419, 0.9464], ["Hf", 0.0853, 0.3757, 0.1931], ["O", 0.1563, 0.1344, 0.5527], ["O", 0.1805, 0.9344, 0.3901], ["O", 0.4607, 0.2278, 0.7229], ["O", 0.681, 0.3741, 0.821], ["O", 0.6226, 0.8065, 0.4508], ["O", 0.7203, 0.3554, 0.5745], ["O", 0.9966, 0.2141, 0.2594], ["O", 0.4847, 0.2677, 0.309], ["Hf", 0.7333, 0.4629, 0.9743], ["O", 0.9668, 0.7578, 0.03], ["O", 0.6357, 0.6576, 0.8914], ["O", 0.7179, 0.8603, 0.9724], ["O", 0.0557, 0.6647, 0.7601], ["O", 0.4888, 0.4963, 0.3057], ["O", 0.9146, 0.1538, 0.4808], ["Si", 0.2731, 0.6735, 0.3019], ["Hf", 0.5431, 0.79, 0.0052], ["Hf", 0.9243, 0.2056, 0.8981], ["Hf", 0.4888, 0.0252, 0.7508], ["O", 0.5946, 0.7231, 0.1653], ["O", 0.6105, 0.0305, 0.5945], ["O", 0.1488, 0.7312, 0.2545], ["Hf", 0.5032, 0.1109, 0.2171], ["O", 0.0057, 0.522, 0.1275], ["Hf", 0.3531, 0.3685, 0.6601], ["Hf", 0.1033, 0.524, 0.5343], ["O", 0.3351, 0.7243, 0.6809], ["O", 0.2058, 0.24, 0.3212], ["O", 0.2099, 0.4994, 0.7068], ["O", 0.4625, 0.3861, 0.5124], ["O", 0.6062, 0.618, 0.6164], ["O", 0.8767, 0.0539, 0.0], ["O", 0.6869, 0.5689, 0.3904], ["Hf", 0.9797, 0.793, 0.6608], ["Hf", 0.5241, 0.2988, 0.8836], ["O", 0.7931, 0.7525, 0.701], ["O", 0.4788, 0.195, 0.0422], ["O", 0.2204, 0.2624, 0.7521], ["Hf", 0.6156, 0.3927, 0.4108], ["O", 0.529, 0.9596, 0.0752], ["O", 0.723, 0.2456, 0.3768], ["O", 0.9325, 0.8746, 0.8229], ["O", 0.2675, 0.4206, 0.18], ["Hf", 0.8503, 0.4207, 0.6992], ["Si", 0.6165, 0.9565, 0.4572], ["O", 0.5112, 0.0006, 0.3658], ["O", 0.3656, 0.6499, 0.187], ["O", 0.5489, 0.4451, 0.0198], ["O", 0.3239, 0.087, 0.1851], ["O", 0.5153, 0.8565, 0.8118], ["Hf", 0.506, 0.6554, 0.7554], ["O", 0.7498, 0.0118, 0.424], ["Hf", 0.8396, 0.1167, 0.2977], ["O", 0.8377, 0.5462, 0.8375], ["Hf", 0.5375, 0.6738, 0.3212], ["O", 0.8186, 0.307, 0.0174], ["O", 0.9028, 0.5704, 0.5769], ["O", 0.3674, 0.7563, 0.3927], ["O", 0.3517, 0.9841, 0.6286], ["O", 0.2532, 0.5554, 0.3922], ["Hf", 0.3737, 0.5142, 0.0496], ["Hf", 0.3377, 0.3816, 0.3569], ["Hf", 0.8195, 0.7274, 0.8857], ["Hf", 0.6906, 0.036, 0.0076], ["O", 0.1846, 0.8439, 0.906], ["Hf", 0.2664, 0.8451, 0.5395], ["O", 0.4496, 0.4768, 0.7759], ["O", 0.1262, 0.9083, 0.6524], ["O", 0.6178, 0.1175, 0.8609], ["O", 0.4025, 0.673, 0.9387], ["O", 0.9723, 0.9768, 0.2736], ["Hf", 0.1586, 0.3944, 0.8646], ["O", 0.6964, 0.1017, 0.1804], ["Hf", 0.1499, 0.0669, 0.2624], ["O", 0.2289, 0.3695, 0.515]]}, "structure_after_r2scan": {"lattice_angstrom": [[10.934, 0.191, 0.037], [0.191, 10.868, 0.011], [0.037, 0.011, 10.876]], "sites_fractional": [["O", 0.0063, 0.3679, 0.6023], ["Hf", 0.034, 0.9304, 0.9703], ["O", 0.8057, 0.6118, 0.0615], ["O", 0.0488, 0.4332, 0.3739], ["Hf", 0.7595, 0.683, 0.5297], ["Si", 0.93, 0.6514, 0.1305], ["O", 0.0583, 0.0907, 0.8525], ["Hf", 0.2189, 0.6857, 0.8281], ["O", 0.8907, 0.8185, 0.4947], ["O", 0.9062, 0.7097, 0.2646], ["Hf", 0.0668, 0.2571, 0.468], ["O", 0.1112, 0.7206, 0.5169], ["O", 0.2062, 0.5485, 0.9562], ["O", 0.1417, 0.0377, 0.078], ["O", 0.9781, 0.3575, 0.8357], ["Hf", 0.7587, 0.1689, 0.5559], ["Hf", 0.1947, 0.0747, 0.7238], ["Hf", 0.0153, 0.8203, 0.3561], ["O", 0.839, 0.196, 0.7182], ["Hf", 0.292, 0.1629, 0.0128], ["O", 0.1309, 0.2833, 0.0288], ["O", 0.3364, 0.0641, 0.8632], ["O", 0.3382, 0.3435, 0.9422], ["Hf", 0.0911, 0.3756, 0.1963], ["O", 0.159, 0.1347, 0.56], ["O", 0.1754, 0.9374, 0.3912], ["O", 0.4615, 0.225, 0.7251], ["O", 0.6888, 0.3659, 0.824], ["O", 0.6254, 0.8089, 0.4478], ["O", 0.7199, 0.3544, 0.5737], ["O", 0.0004, 0.2143, 0.2546], ["O", 0.4886, 0.2688, 0.3107], ["Hf", 0.7297, 0.4678, 0.9743], ["O", 0.9681, 0.76, 0.0312], ["O", 0.637, 0.6517, 0.892], ["O", 0.7155, 0.8524, 0.9727], ["O", 0.0447, 0.6717, 0.7704], ["O", 0.4868, 0.5002, 0.3151], ["O", 0.9179, 0.149, 0.4717], ["Si", 0.2736, 0.6732, 0.3017], ["Hf", 0.54, 0.7855, 0.0042], ["Hf", 0.9038, 0.2009, 0.8915], ["Hf", 0.4904, 0.0232, 0.7476], ["O", 0.5944, 0.7144, 0.1625], ["O", 0.6131, 0.0298, 0.5913], ["O", 0.1489, 0.7354, 0.2555], ["Hf", 0.5024, 0.1123, 0.2185], ["O", 0.0152, 0.5264, 0.1302], ["Hf", 0.3517, 0.3682, 0.6641], ["Hf", 0.1004, 0.5241, 0.5327], ["O", 0.3347, 0.7222, 0.6798], ["O", 0.2061, 0.2411, 0.3239], ["O", 0.2042, 0.5019, 0.7106], ["O", 0.4624, 0.3832, 0.5168], ["O", 0.615, 0.6177, 0.6189], ["O", 0.8709, 0.0539, 0.0066], ["O", 0.6885, 0.5702, 0.3909], ["Hf", 0.9783, 0.8028, 0.663], ["Hf", 0.5281, 0.297, 0.8832], ["O", 0.7947, 0.7562, 0.7006], ["O", 0.4819, 0.1928, 0.0403], ["O", 0.2194, 0.2617, 0.7572], ["Hf", 0.6164, 0.397, 0.4141], ["O", 0.5261, 0.955, 0.0781], ["O", 0.7302, 0.2544, 0.3688], ["O", 0.9269, 0.8836, 0.8256], ["O", 0.2726, 0.4204, 0.1829], ["Hf", 0.849, 0.4185, 0.6961], ["Si", 0.6186, 0.9593, 0.4532], ["O", 0.5076, 0.0022, 0.367], ["O", 0.3645, 0.6491, 0.1848], ["O", 0.5472, 0.4439, 0.0184], ["O", 0.3243, 0.0915, 0.185], ["O", 0.5159, 0.8533, 0.8104], ["Hf", 0.5072, 0.6538, 0.7551], ["O", 0.7478, 0.0173, 0.4137], ["Hf", 0.8415, 0.1213, 0.2855], ["O", 0.8363, 0.5432, 0.8326], ["Hf", 0.5387, 0.6746, 0.3215], ["O", 0.8186, 0.312, 0.0242], ["O", 0.9043, 0.5684, 0.5745], ["O", 0.3653, 0.7545, 0.3929], ["O", 0.3527, 0.9807, 0.6298], ["O", 0.2502, 0.556, 0.3928], ["Hf", 0.3699, 0.5132, 0.0467], ["Hf", 0.339, 0.3803, 0.3613], ["Hf", 0.8258, 0.7256, 0.8832], ["Hf", 0.6854, 0.0273, 0.0095], ["O", 0.181, 0.8467, 0.8995], ["Hf", 0.2643, 0.8467, 0.5405], ["O", 0.4522, 0.4763, 0.7732], ["O", 0.125, 0.9124, 0.6544], ["O", 0.6223, 0.1117, 0.8595], ["O", 0.3997, 0.673, 0.9364], ["O", 0.9731, 0.9773, 0.2632], ["Hf", 0.151, 0.3926, 0.8683], ["O", 0.6915, 0.0998, 0.1797], ["Hf", 0.1502, 0.0684, 0.2581], ["O", 0.2297, 0.3681, 0.5185]]}, "run_times": ["r²SCAN and HSE06 on the channel in our DFT code, 2 runs (3 to 12 atoms): 24 to 45 s each on 16 vCPUs (AMD EPYC, Intel Xeon).", "melt, quench and vibrations of the glass with PET-MAD, 6 runs (99 atoms): 1,576 to 2,757 s each on 4 vCPUs (AMD EPYC).", "r²SCAN relaxation of the glass in our DFT code, 6 runs (99 atoms): 158 to 299 s each on 16 vCPUs (AMD EPYC, Intel Xeon).", "levels of the glass in our DFT code, once with HSE06 and twice with dielectric-dependent PBE0, 6 runs (99 atoms): 419 to 753 s each on 16 vCPUs (AMD EPYC, Intel Xeon).", "melt and quench of the film with PET-MAD, 16 runs (132 atoms): 830 to 1,833 s each on 4 vCPUs (AMD EPYC, Intel Xeon).", "relaxation of the sheet on the film with PET-MAD and D3, 16 runs (168 atoms): 453 to 750 s each on 4 vCPUs (AMD EPYC).", "r²SCAN+rVV10 relaxation of the stack in our DFT code, 16 runs (168 atoms): 106 to 596 s each on 16 vCPUs (AMD EPYC, Intel Xeon)."]}